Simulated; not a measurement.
{"series": "Capture at the (+1/0) level of Li_Zn in wurtzite ZnO, alone and with a neighbouring defect", "what_changes": "the neighbour", "about": "These values are gathered from the members' own records, and the series may have further members that aren't given here. A pair of members is compared in the methods that have both. The methods disagree on it if two put it in opposite orders, each by more than any stated margin, and it's otherwise too close to tell if one is within that margin. Signs are counted likewise. A percentage is null where the mean size is within the margin. Agreement between methods doesn't show that they're right.", "quantities": [{"quantity": "the level above the valence band, in eV", "methods_and_checks": ["DFT, in supercells of 120 to 224 sites, with the screened hybrid HSE06, r²SCAN with 1/ε∞ of exact exchange (DD-r²SCAN), the middle-range hybrid HISS and plain r²SCAN. Each has its own band edges and its own curves, along the line between the two charges' minima. A small v is a vacancy. HSE06's levels passed their lab check, missing 55 measured ones, mostly in Si, Ge and GaN, by 0.13 eV on average (10% of the gap), while HISS's and r²SCAN's failed it. HSE06's differences within a host missed by 0.14 eV, nearly their own mean size, its only three in oxides were about 0.4 eV too shallow, and no gate oxide or silicon nitride was checked."], "members": [{"member": "Li_Zn–v_O", "note": "0 is never the stable charge. It's outside the gap in r²SCAN.", "HSE06": 2.47, "DD-r²SCAN": 2.95, "HISS": 3.13, "r²SCAN": 1.49}, {"member": "Li_Zn–v_Zn", "HSE06": 0.41, "DD-r²SCAN": 0.93, "HISS": 0.95}, {"member": "Li_Zn–S_O", "note": "0 is never the stable charge. Its own record has further notes. It's outside the gap in r²SCAN.", "HSE06": 1.16, "DD-r²SCAN": 1.43, "HISS": 1.63, "r²SCAN": -0.22}], "agreement": {"margin": 0.03, "all methods": {"on_each_member's_sign": {"agree": 2, "disagree": 1}, "on_each_pair's_order": {"agree": 3, "disagree": 0}}, "DD-r²SCAN against HSE06": {"on_each_member's_sign": {"agree": 3, "disagree": 0}, "on_each_pair's_order": {"agree": 3, "disagree": 0}, "mean_difference": 0.423, "mean_absolute_difference_as_percent_of_the_mean_size": 31.4, "mean_absolute_difference_in_changes_between_members_as_percent_of_their_mean_size": 12.1}, "HISS against HSE06": {"on_each_member's_sign": {"agree": 3, "disagree": 0}, "on_each_pair's_order": {"agree": 3, "disagree": 0}, "mean_difference": 0.557, "mean_absolute_difference_as_percent_of_the_mean_size": 41.3, "mean_absolute_difference_in_changes_between_members_as_percent_of_their_mean_size": 9.2}, "r²SCAN against HSE06": {"on_each_member's_sign": {"agree": 1, "disagree": 1}, "on_each_pair's_order": {"agree": 1, "disagree": 0}, "mean_difference": -1.18, "mean_absolute_difference_as_percent_of_the_mean_size": 65.0, "mean_absolute_difference_in_changes_between_members_as_percent_of_their_mean_size": 30.5}}}, {"quantity": "the mean of the two charges' relaxation energies, in eV", "methods_and_checks": ["DFT, in supercells of 120 to 224 sites, with the screened hybrid HSE06, r²SCAN with 1/ε∞ of exact exchange (DD-r²SCAN), the middle-range hybrid HISS and plain r²SCAN. Each has its own band edges and its own curves, along the line between the two charges' minima. A small v is a vacancy. These missed their lab check: 20 in HSE06, mostly in GaN, were too large by 0.17 eV on average (53% of their mean), as an offset and not a factor, though changes within a host were good to 28%."], "members": [{"member": "Li_Zn–v_O", "note": "0 is never the stable charge. HSE06's, DD-r²SCAN's, HISS's and r²SCAN's rest on an extended curve.", "HSE06": 1.16, "DD-r²SCAN": 1.22, "HISS": 1.31}, {"member": "Li_Zn–v_Zn", "note": "HSE06's and DD-r²SCAN's rest on an extended curve.", "HSE06": 0.8, "DD-r²SCAN": 0.91, "HISS": 1.02}, {"member": "Li_Zn–S_O", "note": "0 is never the stable charge. Its own record has further notes. HSE06's, DD-r²SCAN's, HISS's and r²SCAN's rest on an extended curve.", "HSE06": 2.26, "DD-r²SCAN": 2.39, "HISS": 2.72}]}, {"quantity": "the classical barrier to capturing an electron, in eV, where the level is in the gap and the curves give one under 2.5", "methods_and_checks": ["DFT, in supercells of 120 to 224 sites, with the screened hybrid HSE06, r²SCAN with 1/ε∞ of exact exchange (DD-r²SCAN), the middle-range hybrid HISS and plain r²SCAN. Each has its own band edges and its own curves, along the line between the two charges' minima. A small v is a vacancy. These missed their lab check: half of 16 in HSE06 were 0.12 to 2.3 eV where the measured activation energy is under 0.09, so a high one doesn't show that the real capture is slow."], "members": [{"member": "Li_Zn–v_O", "note": "0 is never the stable charge. HSE06's, DD-r²SCAN's and HISS's rest on an extended curve."}, {"member": "Li_Zn–v_Zn", "note": "HSE06's rests on an extended curve."}, {"member": "Li_Zn–S_O", "note": "0 is never the stable charge. Its own record has further notes. HSE06's rests on an extended curve."}]}, {"quantity": "the classical barrier to capturing a hole, in eV, where the level is in the gap and the curves give one under 2.5", "methods_and_checks": ["DFT, in supercells of 120 to 224 sites, with the screened hybrid HSE06, r²SCAN with 1/ε∞ of exact exchange (DD-r²SCAN), the middle-range hybrid HISS and plain r²SCAN. Each has its own band edges and its own curves, along the line between the two charges' minima. A small v is a vacancy. These missed their lab check: half of 16 in HSE06 were 0.12 to 2.3 eV where the measured activation energy is under 0.09, so a high one doesn't show that the real capture is slow."], "members": [{"member": "Li_Zn–v_O", "note": "0 is never the stable charge."}, {"member": "Li_Zn–v_Zn", "note": "HSE06's and DD-r²SCAN's rest on an extended curve.", "HSE06": 0.03, "DD-r²SCAN": 0.0, "HISS": 0.0}, {"member": "Li_Zn–S_O", "note": "0 is never the stable charge. Its own record has further notes. DD-r²SCAN's rests on an extended curve."}]}]}